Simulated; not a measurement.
{"formula": "Ag2SO4", "space_group": "Fddd", "property": "relaxed structure and ground state", "method": {"name": "r²SCAN0", "program": "dft", "in_general": "The crystal is relaxed with density functional theory in a plane-wave PAW code, using r²SCAN0, a hybrid of r²SCAN with a quarter of exact exchange, with spin. DFT starts from a learned potential's guess (PET-MAD or PET-OMat) where that lies near the starting structure, and from the starting structure too where the guess goes far. A few collinear magnetic orders are tried wherever a moment survives, and the relaxation keeps the starting symmetry unless such an order lowers it. All this is at 0 K, for perfectly ordered crystals, without zero-point energy, spin–orbit coupling, a Hubbard U or long-range dispersion forces. Here r²SCAN relaxes each crystal first and searches its magnetic orders. r²SCAN0 then relaxes it again on a coarser k-mesh, and its energy is corrected to the usual mesh by the change that r²SCAN shows between the two. In HSE06, where we tested it, that leaves an error of about 2 meV per atom in an insulator, and up to 20 in a metal. Where both functionals give a crystal no moments and a gap of over 0.15 eV, and r²SCAN shows that the coarser mesh displaces its structure, that is corrected in the same way.", "caveats": ["Here k is in the reciprocal axes of the conventional cell. r²SCAN0 is meant for wide gaps. In our tests, those that it put under 5 eV were 0.8 eV too wide on average."]}, "structure": {"origin_choice": 2, "cell": {"a": 5.741, "b": 10.523, "c": 12.588}, "sites": [["Ag", "16f", 0.125, 0.4359, 0.125], ["S", "8a", 0.125, 0.125, 0.125], ["O", "32h", 0.0215, 0.2931, 0.4423]], "relaxed_in": "r²SCAN0", "starting_structure": "a measured one from the Crystallography Open Database", "before_relaxation": {"space_group": "Fddd", "origin_choice": 2, "cell": {"a": 5.796, "b": 10.224, "c": 12.667}, "sites": [["Ag", "16f", 0.125, 0.4437, 0.125], ["S", "8a", 0.125, 0.125, 0.125], ["O", "32h", 0.0192, 0.2888, 0.4429]]}}, "values": {"volume_Å3_per_atom": 13.58, "density_g_per_cm3": 5.45, "formation_energy_eV_per_atom": -1.066, "band_gap_eV": 4.23, "least_direct_gap_eV": 4.4, "magnetic_order": "none"}, "measured": ["Measured at an unlisted temperature: a = 5.796 Å, b = 10.224 Å and c = 12.667 Å (Brese et al., Journal of Solid State Chemistry, 1990; COD 1509700). The relaxed volume is 1.3% larger. In the measured cell, the relaxed fractional coordinates put every atom within 0.08 Å of its measured place."], "notes_on_the_results": {"notes": ["Relaxed Ag₂SO₄: space group Fddd, 14 atoms in the primitive cell, 13.58 Å³ per atom, 5.45 g/cm³", "Neighbours: Ag has 6 O (2 at 2.39, 2 at 2.47 and 2 at 2.69 Å) and 2 Ag at 3.14 Å. S has 4 O at 1.47 Å. O has 1 S at 1.47 Å and 3 Ag (1 at 2.39, 1 at 2.47 and 1 at 2.69 Å).", "Formation energy: −1.066 eV per atom, from fcc Ag (space group Fm-3m), orthorhombic S₈ (space group Fddd) and O₂ molecules.", "Magnetism: no moments.", "r²SCAN had relaxed the crystal to 13.68 Å³ per atom.", "Band gap (r²SCAN0): 4.23 eV, indirect, from a point near k = (0, 0.03, 0.85) to Γ. The least direct gap is 4.40 eV, at Γ. On this structure r²SCAN's gap is 1.83 eV, and its least direct gap is 1.99 eV. Here k is in the reciprocal axes of the conventional cell. r²SCAN0 is meant for wide gaps. In our tests, those that it put under 5 eV were 0.8 eV too wide on average."]}, "run_times": {"this_calculation": ["r²SCAN single point, 4 runs (14 atoms): from 7 s (4×4×4 k-mesh, spin-polarised) to 18 s (240 k-points) on 4 vCPUs, summing to 42 s.", "r²SCAN relaxation, 2 runs (14 atoms, 4×4×4 k-mesh): 5 s (2 steps) and 25 s (8 steps) on 4 vCPUs (AMD EPYC).", "r²SCAN0 relaxation (14 atoms, 45 k-points, 6 steps): 43 s on 16 vCPUs (AMD EPYC).", "r²SCAN single point with band energies, 3 runs (14 atoms, 4×4×4 k-mesh): from 12 s (bands at 11 k-points) to 24 s (bands at 58 k-points) on 4 vCPUs (Intel Xeon), summing to 50 s.", "r²SCAN0 single point with band energies (14 atoms, 4×4×4 k-mesh, bands at 1 k-point): 25 s on 16 vCPUs (AMD EPYC).", "Together these used 26 vCPU-minutes."]}}